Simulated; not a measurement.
{"formula": "CdSiP2", "space_group": "I-42d", "property": "point defect", "of": {"defect": "P vacancy"}, "method": {"name": "HSE06 supercell at one k-point, with the atoms relaxed from where r²SCAN left them after a search in PBEsol, and corrected for its size, with r²SCAN's changes of energy in a larger supercell of 96 atoms", "program": "VASP 6.6.1, with our DFT code for the band gap and the permittivities, and pydefect 0.10.1 for the correction", "known_error": "Seven anion vacancies' levels were 0.5 eV from measured ones on average; those tests had no larger supercell and no relaxation in the hybrid."}, "notes": ["Charges from +3 to −3 were calculated, in a supercell of 48 atoms whose images lie 10.4 Å apart. There, at one mean-value k-point, away from Γ, VASP relaxed 21 defect structures with PBEsol, and then, with r²SCAN, the best at each charge that the defect held. A relaxation stops, often at its first step in the second functional, once it is predicted to gain under 4 meV more in the first or 8 meV in the second, and that gain is counted. One that runs out of steps may have up to 50 meV left. The size correction (after Kumagai and Oba) uses a static permittivity of 11.8 to 12.3 by axis.", "Only the nearest neighbours are listed, so longer bonds may be left out.", "The remaining notes are on the crystal's structure and ground state.", "The gap in r²SCAN is typically 20 to 30% too narrow, by our tests."], "caution": "Some of these results are doubtful; see the notes after them.", "values": {"host_band_gap_eV": 2.01, "stable_charges": [3, 1, 0, -1], "further_charges_may_be_stable": true, "transition_levels": [{"charges": "+3/+1", "above_valence_band_eV": 0.31, "below_conduction_band_eV": 1.7}, {"charges": "+1/0", "above_valence_band_eV": 0.86, "below_conduction_band_eV": 1.15}, {"charges": "0/-1", "above_valence_band_eV": 1.03, "below_conduction_band_eV": 0.99}], "capture_of_a_carrier": {"charge_before": -1, "captures": "hole", "zero_phonon_line_eV": 1.03, "relaxation_energy_eV": 0.22, "mean_phonon_energy_meV": 33, "huang_rhys_factor": 6.4, "classical_barrier_to_nonradiative_capture_eV": 0.76, "emission_peak_if_radiative_eV": 0.81, "emission_width_at_300_K_eV": 0.26}}, "structure": {"cell": {"a": 5.694, "c": 10.482}, "sites": [["Cd", "4a", 0, 0, 0], ["Si", "4b", 0, 0, 0.5], ["P", "8d", 0.2962, 0.25, 0.125]], "relaxed_in": "r²SCAN", "starting_structure": "a calculated one from the Open Quantum Materials Database"}, "ground_state": {"method": "r²SCAN", "program": "our DFT code", "energy_above_hull_meV_per_atom": 0, "magnetic_order": "none"}, "notes_on_the_results": {"notes": ["VASP then relaxed the perfect cell and seven of the defect's structures in HSE06, on the same lattice. The perfect cell's atoms moved by up to 0.01 Å, which gained 0.00 eV, and the defect's structures were given the same moves beforehand. The valence-band top is the perfect cell's highest level, moved by r²SCAN's step from its k-point to the true top, and the gap of 2.0 eV is HSE06's by our DFT code.", "With r²SCAN, VASP also relaxed the states that are stable or nearly so in a larger supercell, of 96 atoms whose images lie 13.2 Å apart, and corrected them likewise. That changed their energies by +0.01 eV at +3, +0.05 eV at +2, +0.12 eV at +1, +0.12 eV at 0, +0.13 eV at −1 and +0.05 eV at −2. HSE06 wasn't run in that cell, and its energies at those charges are given the same changes.", "As the Fermi level rises through the gap, the defect's charge goes from +3 to +1, then 0, then −1. (+3/+1) lies 0.31 eV above the valence-band top and 1.70 eV below the conduction-band bottom. It takes more than one electron at once, but there the charge +2 lies 0.01 eV higher, so near that a negative U isn't shown. (+1/0) lies 0.86 eV above the valence-band top and 1.15 eV below the conduction-band bottom. (0/−1) lies 1.03 eV above the valence-band top and 0.99 eV below the conduction-band bottom.", "Counting from the valence-band top, the study from r²SCAN's energies, in the same gap, has (+3/+1) at 0.25 eV; (+1/0) at 0.83 eV; (0/−1) at 1.07 eV.", "At a charge of +3, its 2 nearest Si (at first 2.26 Å away) move about 0.65 Å outwards, and its 2 nearest Cd (at first 2.57 Å away) move about 0.4 Å outwards. At a charge of +1, its 2 nearest Si (at first 2.26 Å away) move about 0.1 Å inwards, and its 2 nearest Cd (at first 2.57 Å away) move about 0.2 Å outwards. At a charge of 0, with one unpaired electron and 42% of the atoms' spin on two Si, one Cd atom nearby moves 1.1 Å towards the site, and then has 3 P at 2.79 to 3.17 Å and 2 Si at 2.95 to 2.97 Å. At a charge of −1, one Cd atom nearby moves 1.4 Å towards the site, and then has 2 Si at 2.67 to 2.79 Å, 2 P at 2.87 to 2.91 Å and 1 Cd at 3.42 Å.", "At a charge of −3 it can rearrange, but the best such structure that was found misses being stable by 0.74 eV where it comes nearest: its 2 nearest Si (at first 2.26 Å away) move about 0.2 Å inwards, and its 2 nearest Cd (at first 2.57 Å away) move by 0.5 to 0.7 Å inwards.", "The defect's own relaxation in HSE06 gained 0.02 eV at +3, 0.03 eV at +2, 0.01 eV at +1, 0.02 eV at 0, 0.02 eV at −1, 0.02 eV at −2 and 0.01 eV at −3.", "At a charge of −1 the defect can capture a hole from the valence-band top, which frees 1.03 eV. The atoms then move, by 3.6 amu^½ Å in mass-weighted distance, and give 0.22 eV to phonons, so the emission peaks at 0.81 eV. Of that relaxation, 0.04 eV is the correction for the cell's size, mostly for the ions' polarisation beyond it. The motion and its forces are only those within the cell. By the forces that set off that motion, the phonons' mean energy is 33 meV, and so the Huang–Rhys factor is 6.4. That makes the band 0.20 eV wide at half its height in the cold, and 0.26 eV at 300 K. The two states' parabolas cross 0.76 eV up, which is the classical barrier to capture without light. Any error in HSE06's gap passes into these energies. Stiff modes rule the phonons' mean energy, so the Huang–Rhys factor is a lower bound. In our one test, HSE06 put the emission of C in GaN 0.6 eV too low.", "Not every starting structure settled in the search for a distortion that traps an electron at a charge of +3, so a lower state at a charge of +2 may have been missed.", "The charge 0 is stable by only 0.09 eV, which is within this method's error, so it may not be stable at all."]}, "run_times": {"this_property": ["Our DFT code, r²SCAN single point (8 atoms, 75 k-points): 7 s on 4 vCPUs (AMD EPYC).", "Our DFT code, HSE06 single point with band energies (8 atoms, 75 k-points, bands at 3 k-points): 36 s on 16 vCPUs (AMD EPYC).", "Our DFT code, r²SCAN single point with band energies (8 atoms, 5×5×5 k-mesh, bands at 4 k-points): 8 s on 4 vCPUs (AMD EPYC).", "Our DFT code, r²SCAN DFPT Γ-point phonons, permittivity and Born charges with their ground state (8 atoms, 5×5×5 k-mesh, further k-points of its own for the field's response): 20 s on 16 vCPUs (AMD EPYC).", "pydefect, finite-size charge corrections, 36 runs: 2 to 4 s each on 4 vCPUs, summing to 1.8 min.", "Its runs, timed or not, include those on the perfect crystal, and the semilocal search for the defect's structures."]}}